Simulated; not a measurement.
{"formula": "KTcCl3", "space_group": "C2/c", "property": "refractive index and optical absorption", "method": {"name": "r²SCAN+rVV10 by independent particles, moved to HSE06's gap, without excitons, local fields, phonons or spin–orbit coupling", "program": "dft", "known_error": "In our tests on 54 crystals with direct gaps over 1.2 eV, it missed the refractive index measured below the gap by 3% on average, while Abbe numbers were about a quarter too high, and absorption near the edge was often only half the measured."}, "notes": ["The onsets share the error of HSE06's gap. We have no test on such crystals, and in our tests on other compounds of early transition metals HSE06 was usually wider than the measured gap, mostly an edge of absorption, by 0.4 to 1.0 eV.", "The remaining notes are on the crystal's structure and ground state.", "The gap of a halide in r²SCAN+rVV10 is typically 25 to 35% too narrow, by our tests."], "values": {"refractive_index_at_long_wavelengths": 1.98, "electronic_permittivity": 3.91, "refractive_index_at_589_nm": 2.04, "refractive_index_at_589_nm_by_polarisation": {"along b": 1.93, "at 42° from c": 1.97, "at 39° from a": 2.21}, "birefringence_at_long_wavelengths": 0.228, "birefringence_at_589_nm": 0.279, "abbe_number": 19, "onset_of_direct_absorption_at_1_per_μm_eV": 3.35, "onset_above_band_gap_eV": 0.07, "onset_of_direct_absorption_at_10_per_μm_eV": 3.64, "direct_absorption_at_589_nm_per_μm": 0, "efficiency_of_an_ideal_solar_cell_0.5_μm_thick_by_direct_absorption_percent": 2.0}, "structure": {"cell": {"a": 8.258, "b": 13.81, "c": 8.631, "beta": 93.27}, "sites": [["K", "8f", 0.0433, 0.1658, 0.4901], ["Tc", "8f", 0.0921, 0.4498, 0.1761], ["Cl", "8f", 0.053, 0.3916, 0.5578], ["Cl", "8f", 0.1837, 0.0169, 0.1711], ["Cl", "8f", 0.221, 0.2938, 0.2082]], "relaxed_in": "r²SCAN+rVV10", "starting_structure": "a calculated one from the Materials Project"}, "ground_state": {"method": "r²SCAN+rVV10", "program": "dft", "energy_above_hull_meV_per_atom": 57, "magnetic_order": "none"}, "notes_on_the_results": {"notes": ["Every transition is moved up by 1.23 eV, which makes the least direct gap 3.30 eV, as in HSE06. The band gap in HSE06 is 3.28 eV, and without phonons nothing is absorbed between the two.", "The transition across r²SCAN+rVV10's least direct gap, at Γ, is forbidden or nearly so: its Kane energy 2|p|²/m is under 0.01 eV. The first transition at that point whose mean Kane energy is 1 eV or more lies 2.09 eV higher.", "The polarisations' onsets lie close together: their spread, from where one reaches 1 per μm to where all do, is 0.05 eV.", "Up to 10 eV, the mean ε₂, smoothed, has peaks of 1.3 at 3.8 eV, 4.3 at 6.0 eV, 5.3 at 7.0 eV and 4.5 at 8.2 eV.", "The remaining notes are on the crystal's structure and ground state.", "The crystal's relaxation began in space group Cc with 20 atoms in the primitive cell, and ended within 0.03 Å of the higher symmetry of space group C2/c."]}, "run_times": {"this_property": ["HSE06 single point with band energies (20 atoms, 3×3×3 k-mesh, bands at 7 k-points): 77 s on 16 vCPUs (AMD EPYC).", "r²SCAN+rVV10 single point with independent-particle optics, 2 runs (20 atoms, 36 k-points): 37 s (1 k-point for the optics, 55 empty bands) and 5.9 min (110 empty bands) on 16 vCPUs (AMD EPYC).", "Together these used 2.1 vCPU-hours."]}}